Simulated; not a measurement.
{"material": "amorphous Hf₅₅Zr₃₂Si₁₃ oxide", "family": "amorphous high-κ oxides", "design": {"base": "Hf", "second": "Si", "second_percent": 13, "third": "Zr", "third_percent": 32, "fourth": null, "fourth_percent": 0, "nitrogen": 0}, "nominal_atomic_percent": {"Hf": 18.33, "O": 66.67, "Si": 4.33, "Zr": 10.67}, "method": "One cell of this glass, which learned potentials quenched from the melt and DFT then relaxed. One cell's values scatter about the glass's. Springs kept the hot anions from pairing. So fast a quench leaves more disorder than a real glass has, and the composition may really crystallise or unmix. VASP then calculated the cells in r²SCAN+rVV10 at one k-point, without spin. A cell counts as relaxed if no force is over 0.15 eV/Å. A learned potential proposes how the ions follow a strain or a field, and directions in which it slides are pinned. That can leave one cell's modulus a fifth too high. The moduli are Voigt's averages, an upper bound. Neighbours are counted within 1.32 times the cation's usual distance to its three nearest anions, and their means are over the cations. The mean bond length averages each kind of bond's median. The formation energy is from the elements' crystals and molecules, whose runs had their own cutoff and k-meshes, with no correction. The electrons' responses are plain r²SCAN's. The spectrum is of independent electrons on a finer mesh, with the empty bands raised by HSE06's shift. Tauc's line is fitted where α is 30,000 to 200,000 per cm, and no gap is given where it ends well below the cells' lowest transitions. The index is at 633 nm, from ε∞ in a finite field, with that spectrum's dispersion.", "check_against_measurements": {"summary": "Against measurements on dense films and bulk glasses of oxides and oxynitrides, this method's mean error, and its root-mean-square error in a change, were: density 1% low and 5% (45 cases); Young's modulus 18% low and 21% (29 cases); index 1% high and 3% (34 cases); dielectric constant κ 3% low and 37% (76 cases); Tauc gap 13% low and 23% (31 cases, and 1 with no value). Over amorphous materials of all sorts, they were 1% high and 2% for 50 bond lengths, and 1% high and 13% for 53 coordination numbers. No formation energy or thermal conductivity was compared.", "properties": {"density": {"bar": "met", "least_change_taken_as_resolved": "12%"}, "Young's modulus": {"bar": "missed, with an error in a change of 21% (23% among films), against a bar of 11% and 64% for predicting no change", "least_change_taken_as_resolved": "26%"}, "refractive index": {"bar": "missed, with an error in a change of 4.1% among films, against a bar of 3.5% and 19% for predicting no change", "least_change_taken_as_resolved": "7%"}, "dielectric constant κ": {"bar": "missed, with an error in a change of 37% (45% among films), against a bar of 15% and 90% for predicting no change", "least_change_taken_as_resolved": "57%"}, "Tauc gap": {"bar": "missed, with an error in a change of 23%, against a bar of 9% and 39% for predicting no change", "least_change_taken_as_resolved": "26%"}, "mean bond length": {"bar": "missed, with an error in a change of 2.7% among films, against a bar of 2% and 22% for predicting no change", "least_change_taken_as_resolved": "4%"}, "mean coordination number": {"bar": "missed, with an error in a change of 13% (15% among films), against a bar of 10% and 69% for predicting no change", "least_change_taken_as_resolved": "17%"}}}, "known_limit": "In the comparison with measurements, five of nine films with much La or Zr had a calculated κ of 1.6 to 1.8 times the measured one, though two of LaLuO₃ had a third too little. So a rise in κ that comes from adding either may not be real.", "atoms_in_the_cell": {"Hf": 18, "O": 66, "Si": 4, "Zr": 11}, "density_g_per_cm3": 7.462, "youngs_modulus_gpa": 143.128, "mean_coordination": 6.121, "mean_bond_length_angstrom": 2.074, "formation_energy_ev_per_atom": -3.603, "static_dielectric_constant": 19.012, "refractive_index": 2.087, "tauc_gap_ev": 5.254, "bulk_modulus_gpa": 134.305, "shear_modulus_gpa": 54.118, "electronic_dielectric_constant": 4.226, "hse06_gap_between_levels_at_gamma_ev": 5.007, "failures": [], "structure_from_the_learned_potential": {"cubic_cell_side_angstrom": 10.647, "positions_angstrom": {"Hf": [[3.744, 6.781, 7.471], [7.415, 1.686, 5.007], [1.218, 10.322, 1.21], [6.071, 6.787, 10.146], [2.677, 1.845, 7.522], [4.918, 3.852, 5.007], [6.841, 9.066, 7.028], [4.768, 9.806, 9.71], [2.319, 5.015, 9.976], [5.262, 7.133, 4.76], [7.077, 1.828, 1.013], [0.146, 1.339, 4.696], [7.052, 9.848, 3.069], [2.071, 9.158, 4.788], [2.025, 2.761, 2.436], [1.002, 6.955, 2.234], [9.666, 4.05, 2.581], [9.027, 9.335, 10.534]], "O": [[9.593, 7.893, 9.228], [8.435, 5.344, 3.616], [3.688, 1.636, 2.243], [5.027, 10.281, 2.915], [9.108, 1.075, 5.893], [6.961, 3.552, 4.707], [2.15, 8.093, 6.598], [3.49, 0.761, 9.091], [5.176, 8.373, 0.483], [2.833, 0.328, 4.268], [8.812, 2.918, 1.053], [3.052, 3.806, 0.918], [0.955, 9.807, 8.355], [9.61, 6.0, 1.592], [6.423, 8.461, 8.938], [10.541, 8.703, 1.094], [10.354, 4.496, 9.246], [3.04, 6.651, 2.203], [7.705, 10.322, 1.111], [1.047, 6.269, 0.191], [7.585, 5.408, 9.549], [6.044, 7.976, 2.989], [5.604, 3.171, 1.204], [3.803, 8.324, 4.201], [9.965, 2.196, 8.38], [0.693, 0.951, 2.742], [1.908, 8.966, 2.625], [6.854, 2.131, 7.059], [0.468, 4.077, 6.633], [8.879, 9.031, 6.801], [4.689, 3.268, 9.056], [0.195, 9.917, 5.326], [5.456, 0.72, 0.164], [7.28, 7.25, 5.451], [3.329, 3.281, 6.258], [8.531, 4.17, 7.301], [6.022, 4.853, 6.487], [9.386, 2.678, 4.017], [0.548, 3.621, 1.275], [5.287, 5.982, 8.471], [6.908, 10.207, 5.129], [2.343, 5.631, 8.139], [1.839, 1.555, 0.56], [0.803, 5.104, 3.395], [4.117, 5.839, 10.622], [6.331, 5.803, 1.311], [8.292, 0.066, 8.598], [0.951, 1.396, 6.635], [3.401, 8.547, 8.692], [10.277, 0.39, 10.574], [1.914, 2.983, 9.165], [5.137, 8.086, 6.548], [8.598, 8.481, 3.34], [2.972, 10.477, 6.772], [7.951, 7.601, 0.497], [3.095, 9.77, 0.572], [7.287, 1.237, 3.016], [5.094, 1.797, 4.573], [7.184, 2.258, 9.536], [5.87, 0.049, 8.052], [0.698, 7.598, 4.215], [1.43, 2.839, 4.397], [3.431, 4.027, 3.517], [5.526, 5.428, 3.736], [3.629, 5.87, 5.592], [9.655, 6.259, 5.922]], "Si": [[2.338, 9.321, 7.696], [10.03, 3.753, 7.794], [4.186, 0.865, 3.586], [7.057, 1.155, 8.349]], "Zr": [[0.106, 2.378, 10.339], [6.404, 4.099, 8.38], [10.059, 0.092, 7.416], [9.559, 8.04, 5.155], [7.942, 5.246, 5.614], [3.929, 8.57, 2.071], [4.543, 4.946, 1.836], [1.795, 4.639, 5.234], [3.94, 2.115, 10.589], [7.716, 6.774, 2.38], [9.512, 6.221, 10.155]]}}, "structure_relaxed_by_dft": {"cubic_cell_side_angstrom": 10.621, "positions_angstrom": {"Hf": [[3.731, 6.757, 7.455], [7.407, 1.692, 4.988], [1.21, 10.293, 1.205], [6.063, 6.771, 10.121], [2.672, 1.842, 7.506], [4.898, 3.841, 4.995], [6.829, 9.042, 6.992], [4.771, 9.777, 9.684], [2.299, 4.985, 9.956], [5.25, 7.119, 4.746], [7.056, 1.816, 1.012], [0.153, 1.347, 4.685], [7.032, 9.822, 3.062], [2.081, 9.149, 4.805], [2.019, 2.754, 2.431], [0.993, 6.955, 2.226], [9.653, 4.052, 2.576], [8.992, 9.317, 10.491]], "O": [[9.578, 7.885, 9.18], [8.4, 5.319, 3.597], [3.682, 1.633, 2.222], [5.009, 10.252, 2.912], [9.092, 1.071, 5.884], [6.936, 3.549, 4.691], [2.122, 8.051, 6.607], [3.48, 0.734, 9.057], [5.172, 8.346, 0.484], [2.803, 0.36, 4.251], [8.816, 2.885, 1.049], [3.048, 3.79, 0.906], [0.961, 9.803, 8.365], [9.595, 5.988, 1.594], [6.429, 8.447, 8.92], [10.515, 8.664, 1.085], [10.34, 4.473, 9.23], [3.026, 6.643, 2.196], [7.672, 10.281, 1.107], [1.045, 6.266, 0.186], [7.576, 5.386, 9.534], [6.031, 7.96, 2.985], [5.606, 3.167, 1.223], [3.792, 8.311, 4.2], [9.931, 2.178, 8.366], [0.669, 0.955, 2.73], [1.896, 8.967, 2.632], [6.837, 2.128, 7.034], [0.462, 4.057, 6.619], [8.869, 9.012, 6.79], [4.676, 3.247, 9.037], [0.198, 9.901, 5.312], [5.454, 0.716, 0.158], [7.273, 7.242, 5.452], [3.311, 3.274, 6.235], [8.506, 4.159, 7.288], [6.005, 4.853, 6.465], [9.349, 2.681, 4.013], [0.563, 3.631, 1.265], [5.278, 5.964, 8.454], [6.903, 10.186, 5.121], [2.335, 5.599, 8.118], [1.82, 1.549, 0.552], [0.79, 5.103, 3.378], [4.098, 5.826, 10.594], [6.325, 5.793, 1.31], [8.266, 0.059, 8.597], [0.954, 1.398, 6.621], [3.405, 8.516, 8.678], [10.229, 0.381, 10.561], [1.917, 2.963, 9.132], [5.123, 8.062, 6.54], [8.585, 8.466, 3.335], [2.95, 10.419, 6.724], [7.949, 7.575, 0.483], [3.092, 9.753, 0.568], [7.269, 1.234, 3.001], [5.087, 1.791, 4.56], [7.17, 2.26, 9.516], [5.849, 0.049, 8.019], [0.727, 7.572, 4.225], [1.407, 2.858, 4.38], [3.423, 4.015, 3.505], [5.509, 5.419, 3.726], [3.617, 5.858, 5.577], [9.651, 6.227, 5.885]], "Si": [[2.33, 9.286, 7.695], [10.005, 3.733, 7.779], [4.172, 0.867, 3.573], [7.036, 1.155, 8.329]], "Zr": [[0.067, 2.369, 10.339], [6.395, 4.096, 8.36], [10.038, 0.099, 7.403], [9.548, 8.023, 5.145], [7.92, 5.226, 5.597], [3.914, 8.549, 2.062], [4.538, 4.931, 1.824], [1.777, 4.662, 5.226], [3.913, 2.093, 10.562], [7.713, 6.76, 2.37], [9.512, 6.218, 10.123]]}}, "run_times": ["melt and quench on the learned potential PET-MAD-S 1.6 (with VASP's single points, to correct its pressure), 6 runs (99 to 102 atoms): 4,704 to 10,999 s each on 4 vCPUs (AMD EPYC, Intel Xeon).", "r²SCAN+rVV10 relaxation in VASP, 6 runs (99 to 102 atoms): 292 to 519 s each on 16 vCPUs (AMD EPYC, Intel Xeon).", "r²SCAN response to a field in VASP, 4 runs (99 to 102 atoms): 1,040 to 1,951 s each on 16 vCPUs (AMD EPYC, Intel Xeon).", "r²SCAN+rVV10 force constants in VASP, 4 runs (99 to 102 atoms): 507 to 998 s each on 16 vCPUs (AMD EPYC, Intel Xeon).", "r²SCAN+rVV10 elastic constants in VASP, 6 runs (99 to 102 atoms): 898 to 3,367 s each on 16 vCPUs (AMD EPYC, Intel Xeon).", "HSE06 levels in VASP, 4 runs (99 to 102 atoms): 183 to 456 s each on 16 vCPUs (AMD EPYC, Intel Xeon).", "r²SCAN optical spectrum in VASP, 4 runs (99 to 102 atoms): 584 to 1,061 s each on 16 vCPUs (AMD EPYC, Intel Xeon)."]}